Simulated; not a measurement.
{"formula": "C12H6N4", "space_group": "C2/c", "property": "effective masses", "method": {"name": "r²SCAN+rVV10 without spin–orbit coupling or phonons, as the bare bands' conductivity masses, averaged over each edge's carriers at 300 K", "program": "The DFT code and BoltzTraP2 26.3.1", "known_error": "We have no test on crystals of molecules, whose masses depend strongly on the functional, and whose real carriers often hop as small polarons."}, "notes": ["A carrier's mass is the harmonic mean over directions.", "The distance to the next band is the least at one k-point, among the states within 0.1 eV of the edge.", "Values are capped at 50 mₑ. A heavier mass is only rough, and the interpolation's noise can make it far too light.", "Coordinates of k are in the reciprocal axes of the conventional cell.", "The remaining notes are on the crystal's structure and ground state.", "In a crystal of molecules, the gap in r²SCAN+rVV10 was typically 35 to 45% narrower than by G₀W₀ in our tests."], "values": {"electron_mass_mₑ": 2.9, "electron_masses_by_direction_mₑ": {"at 10° from c": 1.8, "along b": 3.3, "at 10° from the normal to the bc plane": 5.2}, "electron_density_of_states_mass_mₑ": 2.6, "effective_density_of_conduction_states_at_300_K_per_cm3": 1.1e+20, "conduction_bottom_at": "zone-boundary point k = (1, 0, 0)", "distance_to_the_next_conduction_band_eV": 0.04, "hole_mass_mₑ": 2.8, "hole_masses_by_direction_mₑ": {"along c": 0.94, "along b": "over 50", "normal to the bc plane": "over 50"}, "hole_density_of_states_mass_mₑ": 8.0, "effective_density_of_valence_states_at_300_K_per_cm3": 5.7e+20, "valence_top_at": "zone-boundary point k = (0.5, 0.5, 0)", "distance_to_the_next_valence_band_eV": 0.26}, "structure": {"cell": {"a": 17.972, "b": 7.2, "c": 7.303, "beta": 99.64}, "sites": [["C", "8f", 0.0002, 0.1926, 0.4959], ["C", "8f", 0.0643, 0.0959, 0.0802], ["C", "8f", 0.0647, 0.0971, 0.5762], ["C", "8f", 0.1201, 0.3782, 0.7441], ["C", "8f", 0.1364, 0.2061, 0.6523], ["C", "8f", 0.1902, 0.0951, 0.7793], ["H", "8f", 0, 0.3426, 0.49], ["H", "8f", 0.1136, 0.1734, 0.1438], ["H", "8f", 0.1647, 0.2479, 0.5362], ["N", "8f", 0.1065, 0.4859, 0.3147], ["N", "8f", 0.2311, -0.0012, 0.3765]], "relaxed_in": "r²SCAN+rVV10", "starting_structure": "a measured one from the Crystallography Open Database"}, "ground_state": {"method": "r²SCAN+rVV10", "program": "dft", "energy_above_hull_meV_per_atom": 369, "magnetic_order": "none"}, "notes_on_the_results": {"notes": ["The valence band comes within 0.02 eV of its top at the zone-boundary point k = (1, 0, 0) too.", "Holes, whose edge lies at the zone-boundary point k = (0.5, 0.5, 0): 0.94 mₑ along c, 210 along b and 900 normal to the bc plane, with a harmonic mean of 2.82. Their band comes within 0.02 eV of that edge at the zone-boundary point k = (1, 0, 0), where the gap counts as direct. Their density-of-states mass, with all bands and valleys, is 8.04 mₑ. At the edge's own wavevector, the next band lies 0.38 eV lower. Among the states within 0.1 eV of the edge, that vertical distance falls to about 0.26 eV.", "The remaining notes are on the crystal's structure and ground state.", "Its volume ends 7% smaller than in the measured structure from which it began. The calculation leaves out thermal and zero-point expansion."]}, "run_times": {"this_property": ["r²SCAN+rVV10 single point with band energies, 6 runs (44 atoms, 30 k-points): from 8 s (bands at 1 k-point) to 62 s (bands at 257 k-points) on 16 vCPUs, summing to 2.8 min.", "BoltzTraP2, band interpolation and Boltzmann transport (44 atoms, 7 bands, 525 irreducible k-points): 4 s on 4 vCPUs (AMD EPYC).", "Together these used 46 vCPU-minutes."]}}